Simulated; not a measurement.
{"film": "amorphous In–Ga–Zn oxide (In:Ga:Zn = 1:1:2)", "defect": "one N in place of an O", "method": "Plane-wave PAW DFT in our DFT code, at the one k-point (¼, ¼, ¼) and at the film's own fixed lattice. r²SCAN found the structures, with the middle of a smooth cutoff at 330 eV in the searches and then at 540 eV. HSE06, DD-PBE0 and HISS are single points at those structures, at 510 eV. DD-PBE0 has 1/ε∞ = 0.28 of exact exchange, by the film's calculated ε∞, and HISS is a double range-separated hybrid. An even number of electrons was relaxed without spin, and then tested for a lower magnetic state in r²SCAN, but not in the hybrids. \"HSE06, relaxed\" is no single point, but has each structure converged again in HSE06. At each charge DFT relaxed starting structures about the site. Where a first round of those gave a form of the wanted sort, with an even number of electrons, a learned potential proposed more. The lowest form of that sort was taken, which needn't be the lowest in the cell. Where hops were searched, it then settled, step by step, into any lower minimum that it reaches with its charge kept, either over less than 0.2 eV or, if that minimum is no hop away, by a way no higher than its lowest hop. The film wasn't annealed about it. At −1 it's the ion N³⁻ at the chosen O's site, or within 2.5 Å of it. At 0 that N has one hole, and at +1 it's bonded to a neighbouring O, wherever the two then lie. A lone N with two holes, or one that is bonded to several O, wasn't searched. A single hole counts as trapped if two atoms have at least 0.45 of its spin in r²SCAN, by Hirshfeld's moments. r²SCAN tends to spread a hole, and to distort the film too little about it. It may find none where a hybrid would, and the hybrids' single points may bind one too weakly. That, or a missed form, would make the correlation energy U too low. A formation energy has the Fermi level at the same method's conduction edge, counts N from ½N₂ and O from ½O₂ at rest, and has Kumagai and Oba's correction for a charge's images. A level (q/q′) is the Fermi level at which those charges' lowest forms tie. Unless they say otherwise, levels are counted from the same method's conduction edge in the perfect cell, with its atoms at rest, so a positive one is in the band. The valence edge is that cell's highest filled level, and a level under it means that the holes would rather be in the band. Two charges' forms may lie at different places, and what is calculated from both then includes the energy of that move. A site that has no such form, as one that traps nothing, has no value. Two sites that lead to one form count once. Each quantity is over the sites that have it in all the methods shown, if there are at least four, and a method that lacks over a fifth of its sites isn't shown. Any groups are by the metals about the defect's anion, or for a level or a filling about the O that was taken out.", "film's_making": "The film is modelled by 8 cubic, periodic and stoichiometric cells of 162 atoms, with no surface and no hydrogen of their own. A learned potential cooled each from a melt, at 30 K/ps from 1,900 to 700 K, at no pressure. Most compositions were cooled more slowly, but those like this one then tend to crystallise. r²SCAN relaxed the cells to zero pressure, though a cube keeps a shear stress of about 1 GPa, and aged them: it put a vacancy (neutral, and +2) or a proton at each O, or a hydride beside each metal atom, relaxed, undid that and relaxed again, and kept any form that was over 0.04 eV lower with no O–O or metal–metal bond. A wider search can still find lower ones. A sputtered or ALD film isn't made so, and its structure may differ.", "known_errors": {"levels": "At 30 sites of ten such defects in three compositions, r²SCAN's search was repeated with up to twice the starts and other random shakes. Of their 55 forms, 51 kept their energy within 0.05 eV. The other four differed by 0.3 to 0.5 eV (20 to 35% of r²SCAN's mean gap), two each way, so a search can miss a lower form. In cells four times as large, relaxed again in r²SCAN at the lower cutoff and with no new search, 55 formation energies moved by 0.13 eV, and 39 levels by 0.12 (root mean squares; both about 9% of that gap). Those of charged added O, of two holes and of two trapped electrons moved by up to 0.5. At the same structures, 16 r²SCAN levels differed in VASP by 0.04 eV, and 47 formation energies by 0.08 (root mean squares; 3 and 6% of that gap). From each method's conduction edge, 27 two-electron levels of added O, and of N, F or Cl in an O's place, lay on average 0.60 eV higher in r²SCAN than in the RPA with G₀W₀'s edge, and 0.42 higher in HSE06 (20 and 14% of G₀W₀'s gap). DD-PBE0's and HISS's differed from the RPA's by 2 and 4% of it (root mean squares)."}, "lab_check": {"levels": "No energy or level of this defect in an amorphous film was compared with a measurement, so those and their trends with composition are unchecked. In crystals, the enthalpies of making Zn₃N₂, GaN and InN from their metals' oxides and N₂, with O₂ given off, were compared with measured ones, at 298 K and with r²SCAN's harmonic modes. HSE06's were 8% too low (0.39 eV for each N; a root mean square), which misses our bar of 0.2 eV, DD-PBE0's 8%, r²SCAN's 6% and HISS's 3%. HSE06's changes between metals were off by 22% of the measured changes, within our bar of 50%. In crystalline ZnO, the (0/−1) level's depth under the conduction edge was compared with a measured optical threshold. HSE06's was 45% too shallow (0.95 eV), which misses our bar of 0.3 eV, r²SCAN's 72%, DD-PBE0's 30% and HISS's 27%, though a threshold can overstate a level's depth. There HSE06 puts most of the neutral form's hole on N, as is observed. The level's change between oxides is unchecked. HSE06's gap of amorphous InGaZnO₄ is 21% under measured ones, and DD-PBE0's and HISS's are 8 to 9% over."}, "density_g/cm³": 5.67, "sites": "16 in 8 cells, each an O that was chosen at random, apart from its cell's others", "of_which_are_in_a_lower_form_of_their_cell,_to_which_the_defect_led,_and_needn't_be_typical": 1, "mean_gap_eV": {"r²SCAN": 1.35, "HSE06": 2.49, "DD-PBE0": 3.48, "HISS": 3.4, "HSE06, relaxed": 2.54}, "sites_with_a_form_from_r²SCAN's_search,_by_charge": {"+1": 16, "0": 16, "−1": 16}, "sites_with_both_even_charges,_by_the_stablest_at_the_conduction_edge": {"r²SCAN": {"−1": 16}, "HSE06": {"−1": 16}, "DD-PBE0": {"−1": 16}, "HISS": {"−1": 16}, "HSE06, relaxed": {"−1": 16}}, "the level (+1/−1) from the conduction edge, in eV": {"sites": 16, "mean": {"r²SCAN": -0.83, "HSE06": -1.04, "DD-PBE0": -1.47, "HISS": -1.47, "HSE06, relaxed": -1.07}, "standard_deviation": {"r²SCAN": 0.32, "HSE06": 0.34, "DD-PBE0": 0.34, "HISS": 0.35, "HSE06, relaxed": 0.33}, "least": {"r²SCAN": -1.36, "HSE06": -1.59, "DD-PBE0": -2.01, "HISS": -1.99, "HSE06, relaxed": -1.61}, "most": {"r²SCAN": -0.3, "HSE06": -0.47, "DD-PBE0": -0.87, "HISS": -0.79, "HSE06, relaxed": -0.49}, "HSE06's_mean_by_the_metals": {"Ga2Zn": "-0.94 at 4 sites", "In2Zn2": "-0.91 at 3 sites", "InGaZn2": "-1.28 at 3 sites"}}, "the level (+1/0) from the conduction edge, in eV": {"sites": 15, "mean": {"r²SCAN": -1.02, "HSE06": -1.07, "DD-PBE0": -1.52, "HISS": -1.62, "HSE06, relaxed": -1.1}, "standard_deviation": {"r²SCAN": 0.47, "HSE06": 0.48, "DD-PBE0": 0.49, "HISS": 0.51, "HSE06, relaxed": 0.48}, "least": {"r²SCAN": -1.57, "HSE06": -1.65, "DD-PBE0": -2.14, "HISS": -2.38, "HSE06, relaxed": -1.68}, "most": {"r²SCAN": -0.22, "HSE06": -0.18, "DD-PBE0": -0.61, "HISS": -0.65, "HSE06, relaxed": -0.2}, "HSE06's_mean_by_the_metals": {"Ga2Zn": "-1.02 at 4 sites", "InGaZn2": "-1.24 at 3 sites"}}, "the level (0/−1) from the conduction edge, in eV": {"sites": 15, "mean": {"r²SCAN": -0.65, "HSE06": -1.03, "DD-PBE0": -1.44, "HISS": -1.33, "HSE06, relaxed": -1.06}, "standard_deviation": {"r²SCAN": 0.27, "HSE06": 0.32, "DD-PBE0": 0.33, "HISS": 0.37, "HSE06, relaxed": 0.31}, "least": {"r²SCAN": -1.16, "HSE06": -1.6, "DD-PBE0": -2.02, "HISS": -1.98, "HSE06, relaxed": -1.6}, "most": {"r²SCAN": -0.19, "HSE06": -0.56, "DD-PBE0": -0.97, "HISS": -0.81, "HSE06, relaxed": -0.6}, "HSE06's_mean_by_the_metals": {"Ga2Zn": "-0.85 at 4 sites", "InGaZn2": "-1.32 at 3 sites"}}, "the level (+1/−1) over the valence edge, in eV": {"sites": 16, "mean": {"r²SCAN": 0.53, "HSE06": 1.45, "DD-PBE0": 2.01, "HISS": 1.93, "HSE06, relaxed": 1.48}, "standard_deviation": {"r²SCAN": 0.31, "HSE06": 0.33, "DD-PBE0": 0.33, "HISS": 0.34, "HSE06, relaxed": 0.32}, "least": {"r²SCAN": 0.04, "HSE06": 0.98, "DD-PBE0": 1.53, "HISS": 1.45, "HSE06, relaxed": 1.03}, "most": {"r²SCAN": 1.07, "HSE06": 2.03, "DD-PBE0": 2.6, "HISS": 2.58, "HSE06, relaxed": 2.07}, "HSE06's_mean_by_the_metals": {"Ga2Zn": "1.57 at 4 sites", "In2Zn2": "1.53 at 3 sites", "InGaZn2": "1.22 at 3 sites"}}, "the level (+1/0) over the valence edge, in eV": {"sites": 15, "mean": {"r²SCAN": 0.34, "HSE06": 1.43, "DD-PBE0": 1.97, "HISS": 1.78, "HSE06, relaxed": 1.45}, "standard_deviation": {"r²SCAN": 0.47, "HSE06": 0.48, "DD-PBE0": 0.49, "HISS": 0.51, "HSE06, relaxed": 0.49}, "least": {"r²SCAN": -0.19, "HSE06": 0.74, "DD-PBE0": 1.24, "HISS": 0.95, "HSE06, relaxed": 0.77}, "most": {"r²SCAN": 1.11, "HSE06": 2.3, "DD-PBE0": 2.85, "HISS": 2.72, "HSE06, relaxed": 2.36}, "HSE06's_mean_by_the_metals": {"Ga2Zn": "1.48 at 4 sites", "InGaZn2": "1.26 at 3 sites"}}, "the level (0/−1) over the valence edge, in eV": {"sites": 15, "mean": {"r²SCAN": 0.7, "HSE06": 1.46, "DD-PBE0": 2.04, "HISS": 2.08, "HSE06, relaxed": 1.49}, "standard_deviation": {"r²SCAN": 0.26, "HSE06": 0.3, "DD-PBE0": 0.31, "HISS": 0.35, "HSE06, relaxed": 0.28}, "least": {"r²SCAN": 0.24, "HSE06": 0.91, "DD-PBE0": 1.47, "HISS": 1.39, "HSE06, relaxed": 0.99}, "most": {"r²SCAN": 1.18, "HSE06": 1.95, "DD-PBE0": 2.52, "HISS": 2.62, "HSE06, relaxed": 1.95}, "HSE06's_mean_by_the_metals": {"Ga2Zn": "1.65 at 4 sites", "InGaZn2": "1.18 at 3 sites"}}, "the correlation energy U, which is the second electron's level less the first's, in eV": {"sites": 15, "mean": {"r²SCAN": 0.36, "HSE06": 0.03, "DD-PBE0": 0.08, "HISS": 0.3, "HSE06, relaxed": 0.04}, "standard_deviation": {"r²SCAN": 0.39, "HSE06": 0.44, "DD-PBE0": 0.45, "HISS": 0.51, "HSE06, relaxed": 0.44}, "least": {"r²SCAN": -0.26, "HSE06": -0.58, "DD-PBE0": -0.53, "HISS": -0.28, "HSE06, relaxed": -0.59}, "most": {"r²SCAN": 1.0, "HSE06": 0.89, "DD-PBE0": 0.98, "HISS": 1.35, "HSE06, relaxed": 0.89}, "HSE06's_mean_by_the_metals": {"Ga2Zn": "0.18 at 4 sites", "InGaZn2": "-0.08 at 3 sites"}}, "the formation energy at charge +1, in eV": {"sites": 16, "mean": {"r²SCAN": 5.51, "HSE06": 5.72, "DD-PBE0": 6.19, "HISS": 6.4, "HSE06, relaxed": 5.73}, "standard_deviation": {"r²SCAN": 0.5, "HSE06": 0.52, "DD-PBE0": 0.53, "HISS": 0.55, "HSE06, relaxed": 0.52}, "least": {"r²SCAN": 4.55, "HSE06": 4.71, "DD-PBE0": 5.17, "HISS": 5.29, "HSE06, relaxed": 4.73}, "most": {"r²SCAN": 6.28, "HSE06": 6.54, "DD-PBE0": 7.04, "HISS": 7.29, "HSE06, relaxed": 6.55}}, "the formation energy at charge 0, in eV": {"sites": 15, "mean": {"r²SCAN": 4.52, "HSE06": 4.67, "DD-PBE0": 4.69, "HISS": 4.78, "HSE06, relaxed": 4.65}, "standard_deviation": {"r²SCAN": 0.18, "HSE06": 0.19, "DD-PBE0": 0.2, "HISS": 0.22, "HSE06, relaxed": 0.19}, "least": {"r²SCAN": 4.15, "HSE06": 4.31, "DD-PBE0": 4.34, "HISS": 4.45, "HSE06, relaxed": 4.3}, "most": {"r²SCAN": 4.78, "HSE06": 5.0, "DD-PBE0": 5.04, "HISS": 5.18, "HSE06, relaxed": 4.98}, "HSE06's_mean_by_the_metals": {"Ga2Zn": "4.45 at 4 sites", "InGaZn2": "4.78 at 3 sites"}}, "the formation energy at charge −1, in eV": {"sites": 16, "mean": {"r²SCAN": 3.86, "HSE06": 3.63, "DD-PBE0": 3.25, "HISS": 3.47, "HSE06, relaxed": 3.6}, "standard_deviation": {"r²SCAN": 0.27, "HSE06": 0.28, "DD-PBE0": 0.28, "HISS": 0.29, "HSE06, relaxed": 0.28}, "least": {"r²SCAN": 3.3, "HSE06": 3.07, "DD-PBE0": 2.68, "HISS": 2.88, "HSE06, relaxed": 3.04}, "most": {"r²SCAN": 4.25, "HSE06": 4.07, "DD-PBE0": 3.7, "HISS": 3.98, "HSE06, relaxed": 4.03}, "HSE06's_mean_by_the_metals": {"Ga2Zn2": "3.63 at 3 sites", "In2Zn2": "3.72 at 3 sites", "InGaZn2": "3.46 at 3 sites", "InZn3": "3.93 at 3 sites"}}, "the energy of filling the same site's vacancy from ½N₂, from charge 0 to −1, with electrons at the conduction edge, in eV": {"sites": 13, "mean": {"r²SCAN": 0.35, "HSE06": 0.27, "DD-PBE0": -0.19, "HISS": -0.38, "HSE06, relaxed": 0.24}, "standard_deviation": {"r²SCAN": 0.47, "HSE06": 0.51, "DD-PBE0": 0.52, "HISS": 0.55, "HSE06, relaxed": 0.51}, "least": {"r²SCAN": -0.33, "HSE06": -0.41, "DD-PBE0": -0.88, "HISS": -1.07, "HSE06, relaxed": -0.44}, "most": {"r²SCAN": 1.36, "HSE06": 1.42, "DD-PBE0": 1.0, "HISS": 0.96, "HSE06, relaxed": 1.39}, "HSE06's_mean_by_the_metals": {"Ga2Zn": "-0.09 at 4 sites", "InGaZn2": "0.03 at 3 sites"}}, "the energy of filling the same site's vacancy from ½N₂, from charge +2 to −1, with electrons at the conduction edge, in eV": {"sites": 13, "mean": {"r²SCAN": 0.33, "HSE06": -0.18, "DD-PBE0": -1.46, "HISS": -1.43, "HSE06, relaxed": -0.26}, "standard_deviation": {"r²SCAN": 0.55, "HSE06": 0.57, "DD-PBE0": 0.58, "HISS": 0.6, "HSE06, relaxed": 0.57}, "least": {"r²SCAN": -0.58, "HSE06": -1.17, "DD-PBE0": -2.45, "HISS": -2.4, "HSE06, relaxed": -1.23}, "most": {"r²SCAN": 1.15, "HSE06": 0.58, "DD-PBE0": -0.67, "HISS": -0.44, "HSE06, relaxed": 0.51}, "HSE06's_mean_by_the_metals": {"Ga2Zn": "-0.23 at 3 sites", "InGaZn2": "-0.42 at 3 sites"}}}